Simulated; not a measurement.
{"formula": "NaV3O6", "space_group": "P-1", "property": "relaxed structure and formation energy", "method": {"name": "r²SCAN+U (U = 1 eV on V)", "program": "dft", "known_error": "On oxides and halides with a U in our tests, it missed measured formation enthalpies by 0.03 eV per atom and volumes by 1% on average. Its competing phases and elements may have used any of our builds. Put on one zero, their energies agreed within 0.13 meV per atom in nine of ten, but about one magnetic run in fifty ended in another state."}, "notes": ["A learned potential took the relaxation's first steps, and DFT finished it. No distortion of lower symmetry was looked for, except any that an order of spins or orbitals brings, so the crystal may be unstable against one.", "The hull is built from a list of measured and predicted phases of these elements, in the same method. Most of those were relaxed by a learned potential and then loosely by DFT, which in a few left the potential's cell as it was.", "The energies of the metals with a U, and of O₂, F₂ and Cl₂, each have a shift that is fitted to measured formation enthalpies.", "A label such as V1 counts that element's sites, in the structure's order.", "The formation energy is relative to bcc Na, V's fitted energy and O₂'s fitted energy.", "In our tests on oxides, the gap in r²SCAN with a U missed measured ones by 0.5 eV on average, and was about as often too wide as too narrow.", "r²SCAN+U can choose the wrong magnetic order, or give one to a crystal that really has none."], "caution": "Some of these results are doubtful; see the notes after them.", "values": {"formation_energy_eV_per_atom": -2.426, "energy_above_hull_meV_per_atom": 51, "band_gap_eV": 0.58, "gap_is_direct": false, "least_direct_gap_eV": 0.74, "density_g_per_cm3": 4.11, "volume_Å3_per_atom": 10.98, "magnetic_order": "ferromagnetic", "kind_of_order_is_decided_in_this_method": true, "net_moment_μB_per_formula_unit": 4.0, "dimensions_of_bonding": 3, "is_polar": false, "nearest_neighbours_Å": {"V–O": 1.75, "Na–O": 2.26}, "neighbours": {"Na": "7 O at 2.26 to 2.90 Å [1 more O at 3.45 Å]", "V1": "6 O at 1.95 to 2.05 Å [VO₆ octahedron, angles 79 to 102°]", "V2": "6 O at 1.84 to 2.03 Å [VO₆ octahedron, uneven bonds, angles 79 to 101°]", "V3": "6 O (5 at 1.75 to 2.03 and 1 at 2.27 Å) [VO₆ octahedron, uneven bonds, angles 74 to 101°]", "O1": "3 V (1 at 1.87, 1 at 1.95 and 1 at 1.99 Å)", "O2 and O4": "3 V at 1.84 to 1.98 Å and 1 Na at 2.67 to 2.90 Å", "O3": "3 V (1 at 1.95 and 2 at 2.03 Å) and 2 Na at 2.29 and 2.36 Å", "O5": "4 V at 1.97 to 2.05 Å", "O6": "2 V at 1.75 and 2.27 Å and 3 Na (1 at 2.26, 1 at 2.43 and 1 at 2.54 Å)"}, "shortest_distances_of_other_pairs_Å": {"Na–Na": 2.98, "V–V": 2.98, "Na–V": 3.01}, "lowest_mixture_of_other_formulas": [{"formula": "Na3V5O12", "space_group": "Ia-3d", "share_of_atoms": 0.667, "formation_energy_eV_per_atom": -2.457, "structure_is_from": "Alexandria"}, {"formula": "V2O3", "space_group": "C2/c", "share_of_atoms": 0.333, "formation_energy_eV_per_atom": -2.517, "structure_is_from": "the Materials Project"}], "energy_above_that_mixture_meV_per_atom": 51}, "structure": {"cell": {"a": 2.976, "b": 8.321, "c": 9.264, "alpha": 73.17, "beta": 89.02, "gamma": 89.16}, "sites": [["Na", "2i", 0.2167, 0.3388, 0.4543], ["V", "2i", 0.2434, 0.6688, 0.9418], ["V", "2i", 0.2544, 0.0279, 0.3505], ["V", "2i", 0.2903, 0.2755, 0.791], ["O", "2i", 0.2387, 0.8101, 0.0769], ["O", "2i", 0.2396, 0.0865, 0.7092], ["O", "2i", 0.2562, 0.8729, 0.5532], ["O", "2i", 0.2544, 0.2188, 0.1898], ["O", "2i", 0.2572, 0.4434, 0.9116], ["O", "2i", 0.3261, 0.6158, 0.3462]], "relaxed_in": "r²SCAN+U (U = 1 eV on V)", "before_relaxation": {"source": "a calculated one from the Alexandria database", "space_group": "P-1", "cell": {"a": 3.013, "b": 8.452, "c": 9.486, "alpha": 72.96, "beta": 89.06, "gamma": 89.33}, "sites": [["Na", "2i", 0.2277, 0.3388, 0.4561], ["V", "2i", 0.2438, 0.6698, 0.9444], ["V", "2i", 0.2549, 0.0281, 0.3509], ["V", "2i", 0.276, 0.2782, 0.79], ["O", "2i", 0.2356, 0.8117, 0.0797], ["O", "2i", 0.2396, 0.0895, 0.7043], ["O", "2i", 0.2537, 0.8729, 0.5546], ["O", "2i", 0.2551, 0.2158, 0.1902], ["O", "2i", 0.2579, 0.4436, 0.9103], ["O", "2i", 0.3071, 0.6158, 0.3439]]}}, "notes_on_the_results": {"notes": ["Through its 7 O, Na shares faces with 2 V, edges with 4 Na and 2 V, and corners with 8 V. Through its 6 O, V1 shares edges with 6 V, and corners with 2 Na and 3 V (V–O–V 130 to 156°). Through its 6 O, V2 shares a face with 1 Na, edges with 2 Na and 4 V, and corners with 2 Na and 4 V (V–O–V 124 to 135°). Through its 6 O, V3 shares a face with 1 Na, edges with 4 V, and corners with 4 Na and 3 V (V–O–V 124 to 156°).", "Another structure of this formula, one from Alexandria in space group P2_1/m, lies 9 meV per atom above the crystal.", "Occupations of the d shells' natural orbitals, out of 1 for each spin, with U = 1 eV on V: V1, majority 0.94, 0.91, 0.28, 0.25, 0.17 and minority 0.23, 0.22, 0.12, 0.08 × 2; V2, majority 0.97, 0.37, 0.36, 0.29, 0.25 and minority 0.29, 0.27, 0.15, 0.14, 0.09; V3, majority 0.97, 0.38, 0.30, 0.26, 0.23 and minority 0.32, 0.26, 0.19, 0.18, 0.10.", "The electrons with a U may settle in several states, and this is the lowest that a search found in this cell.", "The band gap is indirect, from the zone-boundary point k = (0.5, 0, 0.5) to the zone-boundary point k = (0, 0.5, 0). Both edges of the gap belong to the majority spin. The least direct gap within one spin lies at the zone-boundary point k = (0.5, 0, 0). Here k is in the reciprocal axes of the conventional cell."]}, "run_times": {"relaxation_and_ground_state": ["The learned potential PET-OMat, first guess at the structure, which DFT may not use (20 atoms): 10 s on 4 vCPUs (Intel Xeon).", "r²SCAN+U single point, 55 runs: from 5 s (20 atoms, 90 k-points, light settings) to 2.4 min (40 atoms, 162 k-points, spin-polarised) on 16 vCPUs, summing to 28 min.", "r²SCAN+U single point, 2 runs (20 atoms, 28 k-points, spin-polarised, light settings): 14 to 18 s each on 4 vCPUs (Intel Xeon).", "r²SCAN+U search for the lowest filling of the orbitals, 2 runs (20 atoms, 20 k-points, spin-polarised, light settings): 22 s to 2.5 min each on 4 vCPUs (Intel Xeon).", "r²SCAN+U relaxation, 7 runs (spin-polarised): from 23 s (20 atoms, 90 k-points, 8 steps) to 1.7 min (40 atoms, 60 k-points, 9 steps) on 16 vCPUs, summing to 7.0 min.", "r²SCAN+U single point with band energies, 2 runs (20 atoms, 324 k-points, spin-polarised): 27 s (bands at 53 k-points) and 2.0 min (bands at 321 k-points) on 16 vCPUs.", "Together these used 10 vCPU-hours."]}}